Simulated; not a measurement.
{"formula": "BaHgSe2", "space_group": "Pmc2_1", "property": "relaxed structure and ground state", "method": {"name": "SCAN", "program": "VASP 6.6.1", "in_general": "The crystal is relaxed with density functional theory in VASP, a plane-wave PAW code, using SCAN, a meta-GGA functional, with spin. DFT starts from a learned potential's guess (PET-MAD or PET-OMat) where that lies near the starting structure, and from the starting structure too where the guess goes far. A few collinear magnetic orders are tried wherever a moment survives, and the relaxation keeps the starting symmetry unless such an order lowers it. All this is at 0 K, for perfectly ordered crystals, without zero-point energy, spin–orbit coupling, a Hubbard U or long-range dispersion forces. VASP gives the energies, forces and stresses, and our own optimiser moves the atoms and the cell, with the stress corrected for the finite cutoff."}, "structure": {"cell": {"a": 4.402, "b": 14.989, "c": 7.656}, "sites": [["Ba", "2a", 0, 0.1002, 0], ["Ba", "2a", 0, 0.3909, 0.3243], ["Hg", "2b", 0.5, 0.1434, 0.5071], ["Hg", "2b", 0.5, 0.3528, 0.8447], ["Se", "2a", 0, 0.2238, 0.6194], ["Se", "2b", 0.5, 0.0179, 0.278], ["Se", "2b", 0.5, 0.261, 0.1107], ["Se", "2b", 0.5, 0.469, 0.6172]], "relaxed_in": "SCAN", "starting_structure": "a measured one from the Crystallography Open Database", "before_relaxation": {"space_group": "Pmc2_1", "cell": {"a": 4.358, "b": 14.881, "c": 7.59}, "sites": [["Ba", "2a", 0, 0.1017, 0], ["Ba", "2a", 0, 0.3917, 0.322], ["Hg", "2b", 0.5, 0.1423, 0.5058], ["Hg", "2b", 0.5, 0.3504, 0.8371], ["Se", "2a", 0, 0.2247, 0.6183], ["Se", "2b", 0.5, 0.0166, 0.2766], ["Se", "2b", 0.5, 0.2608, 0.1106], ["Se", "2b", 0.5, 0.4703, 0.612]]}}, "values": {"volume_Å3_per_atom": 31.57, "density_g_per_cm3": 6.52, "formation_energy_eV_per_atom": -1.328, "band_gap_eV": 1.13, "least_direct_gap_eV": 1.18, "magnetic_order": "none"}, "measured": ["Measured at 153 K: a = 4.358 Å, b = 14.881 Å and c = 7.590 Å (Li et al., Journal of the American Chemical Society, 2016; COD 4125072). The relaxed volume is 2.6% larger. In the measured cell, the relaxed fractional coordinates put every atom within 0.06 Å of its measured place."], "notes_on_the_results": {"notes": ["Relaxed BaHgSe₂: space group Pmc2_1, 16 atoms in the primitive cell, 31.57 Å³ per atom, 6.52 g/cm³", "Neighbours: Ba1 has 7 Se (4 at 3.30, 2 at 3.37 and 1 at 3.45 Å). Ba2 has 7 Se at 3.35 to 3.43 Å. Hg1 has 4 Se (1 at 2.57, 2 at 2.65 and 1 at 3.18 Å) [HgSe₃ trigonal plane; 1 more Se at 3.51 Å]. Hg2 has 5 Se (2 at 2.46, 1 at 3.39 and 2 at 3.40 Å, the nearest two 169° apart). Se1 has 4 Hg (2 at 2.65 and 2 at 3.40 Å, the nearest two 112° apart) and 2 Ba at 3.37 and 3.45 Å. Se2 and Se4 have 2 Hg (1 at 2.46 to 2.57 and 1 at 3.18 to 3.39 Å) and 4 Ba at 3.30 to 3.43 Å. Se3 has 1 Hg at 2.46 Å and 4 Ba (2 at 3.36 and 2 at 3.37 Å).", "Formation energy: −1.328 eV per atom, from bcc Ba (space group Im-3m), simple cubic Hg (space group Pm-3m; SCAN puts this form 1 meV per atom lower than α-Hg) and trigonal Se (space group P3_121).", "Magnetism: no moments survive from a start with parallel spins.", "Band gap (SCAN): 1.13 eV, indirect, from a point near k = (0.05, 0, 0) to the zone-boundary point k = (0, 0.5, 0). At their nearest, the two edges' k-points lie 0.22 Å⁻¹ apart. The least direct gap is 1.18 eV, at the zone-boundary point k = (0, 0.5, 0). Here k is in the reciprocal axes of the conventional cell."]}, "run_times": {"this_calculation": ["VASP, SCAN single point (16 atoms, 12 k-points, spin-polarised, light settings): 8.6 min on 4 vCPUs (AMD EPYC).", "VASP, SCAN single point (16 atoms, 48 k-points): 4.2 min on 16 vCPUs (AMD EPYC).", "The learned potential PET-OMat, finite-difference Hessian to precondition DFT's relaxation (16 atoms): 10 s on 4 vCPUs (AMD EPYC).", "VASP, SCAN relaxation (16 atoms, 12 k-points, 8 steps): 10 min on 16 vCPUs (AMD EPYC).", "VASP, SCAN single point with band energies (16 atoms, 24 k-points, bands at 59 k-points): 22 min on 16 vCPUs (AMD EPYC).", "Together these used 10 vCPU-hours."]}}